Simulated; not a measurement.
{"formula": "KOH", "space_group": "P2_1/c", "property": "band gap under pressure", "method": {"name": "r²SCAN, from cells of slightly less and more volume with the shape and atoms relaxed, at 0 K", "program": "dft", "known_error": "In our tests of r²SCAN on nine mostly stiff crystals without moments, the gap's dE/d ln V was on average 1.0 eV from the measured one and its dE/dP 7 meV per GPa, though a soft crystal's error per GPa can be many times that."}, "notes": ["The remaining notes are on the crystal's structure and ground state.", "The gap in r²SCAN is typically 20 to 30% too narrow, by our tests."], "caution": "Some of these results are doubtful; see the notes after them.", "values": {"gap_slope_with_pressure_meV_per_GPa": null, "gap_slope_with_log_volume_eV": null, "least_direct_gap_slope_with_log_volume_eV": null, "hydrostatic_bulk_modulus_GPa": null}, "structure": {"cell": {"a": 5.607, "b": 3.966, "c": 7.843, "beta": 110.81}, "sites": [["K", "4e", 0.2202, 0.2486, 0.4307], ["O", "4e", 0.2889, 0.7309, 0.1992], ["H", "4e", 0.4319, 0.6128, 0.733]], "relaxed_in": "r²SCAN", "starting_structure": "a measured one, of the deuterated compound, from the Crystallography Open Database"}, "ground_state": {"method": "r²SCAN", "program": "dft", "energy_above_hull_meV_per_atom": 0, "band_gap_eV": 4.56, "magnetic_order": "none"}, "notes_on_the_results": {"notes": ["Under pressure the cell's shape doesn't follow smoothly, so the numbers that follow may be far off, and don't count as results. With 2% less and more volume (steps of 0.02 in ln V), and the shape and atoms relaxed, the pressure changes by +0.64 and −0.56 GPa, which is a bulk modulus of 30.0 GPa. Each 1% of volume changes a by 0.30%, b by 0.24% and c by 0.32%, and the angles too. The r²SCAN gap changes by +100 meV when squeezed and by −95 meV when stretched, so dE/d ln V is −4.87 eV and dE/dP is 162.4 meV per GPa. The least direct gap changes by +98 meV when squeezed and by −94 meV when stretched, so its dE/d ln V is −4.80 eV and its dE/dP is 160.3 meV per GPa."]}, "run_times": {"this_property": ["r²SCAN relaxation in a fixed cell, 9 runs (12 atoms, 240 k-points): from 7 s (1 step) to 15 s (5 steps) on 16 vCPUs (AMD EPYC), summing to 91 s.", "r²SCAN single point with band energies, 3 runs (12 atoms, 60 k-points): from 12 s to 13 s (both of those: bands at 62 k-points) on 4 vCPUs (AMD EPYC), summing to 38 s.", "Together these used 27 vCPU-minutes."]}}